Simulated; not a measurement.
{"formula": "La4N2Se3", "space_group": "C2/c", "property": "orbital make-up of the electronic states", "method": {"name": "r²SCAN+rVV10, with Löwdin's projections of the states", "program": "our DFT code", "known_error": "In our tests on 61 crystals, our DFT code and VASP agreed within 0.05 eV on a centre and 1 point on a share nine times in ten, but another choice of orbitals often changes a share by 10 to 60% of itself, and typically moves a centre by 0.1 eV, or by 0.3 for an early metal's d and 0.7 for a metal's p."}, "notes": ["Our DFT code projects the states on free atoms' orbitals, made orthogonal by Löwdin's method, and our own script averages over energy, so counts and shares are approximate.", "A shell's centre is the mean energy of the middle 80% of its filled states, over all its element's atoms, and its marks are the means around their 10% and 90% points. Its count includes its share of the bonds, so a formally empty shell has one too.", "What a shell has below the lowest energy that is counted, as in the 2s bands of N, O and F, is left out, so its count can be short.", "Energies are from the valence-band top, and states are counted down to −12 eV. A shell may have gaps between its marks, so its centre is a mean and needn't be a level. Weight in a distant band can pull a mark far out, and the centre too.", "The shares of the highest filled and the lowest empty state are means over any states that are degenerate with them. Those within 0.3 eV can differ, since a flatter band nearby can outweigh that state.", "The rest of the states lies in shells that aren't named, such as most elements' outer s, or in no orbital, as between the atoms. Most metals' empty p shells aren't projected on, so their neighbours' counts and shares take in part of that weight.", "The d shell of La is wide enough to take in part of the neighbours' states, so its weight in the filled states can be too high.", "The f shell of La is empty in the free atom, so its count is mixed in from other states, and its weight in the filled states depends much on the projection.", "r²SCAN puts the empty f levels of La too low, so their share of the lowest empty states can be too high.", "These states are calculated without spin–orbit coupling, which would split Se 4p.", "The remaining notes are on the crystal's structure and ground state.", "The gap in r²SCAN+rVV10 is typically 20 to 30% too narrow, by our tests."], "structure": {"cell": {"a": 13.347, "b": 10.342, "c": 6.57, "beta": 89.96}, "sites": [["La", "8f", 0.1255, 0.1816, 0.0295], ["La", "8f", 0.1647, 0.422, 0.5741], ["N", "8f", 0.2058, 0.3745, 0.9164], ["Se", "4e", 0, 0.4031, 0.25], ["Se", "8f", 0.1162, 0.1308, 0.5356]], "relaxed_in": "r²SCAN+rVV10", "starting_structure": "a calculated one from the Materials Project"}, "values": {"filled_shells": {"La 5d": {"electrons_per_atom": 1.7, "centre_eV": -2.27, "lower_mark_eV": -9.5, "upper_mark_eV": -0.7}, "La 4f": {"electrons_per_atom": 0.2, "centre_eV": -0.93, "lower_mark_eV": -4.7, "upper_mark_eV": -0.2}, "N 2p": {"electrons_per_atom": 3.8, "centre_eV": -1.01, "lower_mark_eV": -2.1, "upper_mark_eV": -0.2}, "Se 4p": {"electrons_per_atom": 4.6, "centre_eV": -1.67, "lower_mark_eV": -2.7, "upper_mark_eV": -0.5}}, "shares_within_0.3_eV_of_the_valence_band_top_percent": {"N 2p": 43, "Se 4p": 36, "La 5d": 8, "La 4f": 7, "the rest": 5}, "shares_within_0.3_eV_of_the_conduction_band_bottom_percent": {"La 5d": 79, "La 4f": 8, "N 2p": 3, "Se 4p": 3, "the rest": 7}, "shares_of_the_highest_filled_state_percent": {"Se 4p": 43, "N 2p": 40, "La 4f": 8, "La 5d": 5, "the rest": 4}, "shares_of_the_lowest_empty_state_percent": {"La 5d": 83, "La 4f": 5, "Se 4p": 3, "N 2p": 3, "the rest": 6}}, "ground_state": {"method": "r²SCAN+rVV10", "program": "our DFT code", "energy_above_hull_meV_per_atom": 0, "magnetic_order": "none"}, "run_times": {"this_property": ["Our DFT code, r²SCAN+rVV10 single point with density of states (18 atoms, 36 k-points, 441-point k-mesh for the density of states): 47 s on 16 vCPUs (AMD EPYC)."]}}